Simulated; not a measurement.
{"formula": "ZnIrF6", "space_group": "P-31c", "property": "refractive index and optical absorption", "method": {"name": "r²SCAN by independent particles, moved to HSE06's gap, without excitons, local fields, phonons or spin–orbit coupling", "program": "dft", "known_error": "We have no test on magnets, and in our tests on 54 other crystals with direct gaps over 1.2 eV, it missed the refractive index measured below the gap by 3% on average."}, "notes": ["Spin–orbit coupling, which is left out, may change the gap and this spectrum.", "The onsets share the error of HSE06's gap. In our one test on a magnet of a 4d or 5d metal HSE06's gap was about 2 eV wider than the measured one, and in 44 magnetic insulators of 3d metals it missed by 0.7 eV on average.", "The remaining notes are on the crystal's structure and ground state.", "With spin–orbit coupling a gap in r²SCAN is usually too narrow, so it needn't be nearer the real one than the gap without.", "The magnetic orders were compared without spin–orbit coupling, which is strong on Ir, and can change which is lowest.", "r²SCAN can choose the wrong magnetic order, or give one to a crystal that really has none."], "caution": "Some of these results are doubtful; see the notes after them.", "values": {"refractive_index_at_long_wavelengths": 1.7, "electronic_permittivity": 2.89, "refractive_index_at_589_nm": 1.73, "refractive_index_at_589_nm_by_polarisation": {"across c": 1.72, "along c": 1.76}, "birefringence_at_long_wavelengths": 0.032, "birefringence_at_589_nm": 0.045, "abbe_number": null, "onset_of_direct_absorption_at_1_per_μm_eV": 3.22, "onset_above_band_gap_eV": 1.07, "onset_of_direct_absorption_at_10_per_μm_eV": 3.26, "direct_absorption_at_589_nm_per_μm": 0, "efficiency_of_an_ideal_solar_cell_0.5_μm_thick_by_direct_absorption_percent": 3.3}, "structure": {"cell": {"a": 4.929, "c": 9.323}, "sites": [["Zn", "2c", "1/3", "2/3", 0.25], ["Ir", "2b", 0, 0, 0], ["F", "12i", 0.011, 0.3246, 0.1228]], "relaxed_in": "r²SCAN", "starting_structure": "a calculated one from the Alexandria database"}, "ground_state": {"method": "r²SCAN", "program": "dft", "energy_above_hull_meV_per_atom": 6, "magnetic_order": "antiferromagnetic"}, "notes_on_the_results": {"notes": ["Every transition is moved up by 1.62 eV, which makes the least direct gap 2.14 eV, as in HSE06. That is also its band gap.", "The transition across r²SCAN's least direct gap, at Γ, is forbidden or nearly so: its Kane energy 2|p|²/m is under 0.01 eV. No transition at that point up to 3.0 eV higher has a mean Kane energy of 1 eV.", "Direct absorption that is under 1 per μm, but can still matter in a thick piece, begins at the least direct gap of 2.14 eV.", "Some polarisation reaches 1 per μm at 3.21 eV, and at 3.30 eV all of them do, a spread of 0.10 eV. By axis, it is first reached at 3.30 eV across c and 3.21 eV along c.", "Up to 9 eV, the mean ε₂, smoothed by 0.1 eV, has peaks of 0.45 at 3.3 eV, 2.4 at 5.7 eV and 2.2 at 7.6 eV.", "The mean index rises by 0.0220 from 656 to 486 nm, for an Abbe number of 33.4, which doesn't count, since the crystal absorbs at or near those wavelengths.", "Sunlight (AM1.5G) offers 11.6 mA/cm² above the band gap of 2.14 eV, of which a film 500 nm thick on a mirror, with no reflection at its front, absorbs 2.0. With only the radiative loss of a perfect absorber with that gap, a film's efficiency would be 3.3%. That is as uncertain as the absorption near the edge.", "The shift exceeds the gap that it corrects, so the strength of the absorption near the edge is uncertain. Where that absorption is strong, the index is uncertain too, even at long wavelengths. In a magnet one shift for all transitions is crude, and those within an ion's own shell, which colour many such crystals, are missing. If p, d or f levels of Ir form a band edge, spin–orbit coupling mixes them, which can brighten a weak or forbidden transition, though not one that parity forbids, and can shrink the spread between polarisations.", "The remaining notes are on the crystal's structure and ground state.", "The crystal lies 6 meV per atom above another structure of this formula, one built by analogy with a form of ZnRhF₆, in space group R-3.", "Without a U, the gap in r²SCAN of a compound with moments on an open d shell can be several times too narrow.", "Spin–orbit coupling takes the ground state's largest spin moment from 0.52 to 0.30 μB."]}, "run_times": {"this_property": ["HSE06 single point with band energies (16 atoms, 48 k-points, bands at 3 k-points, spin-polarised): 43 s on 16 vCPUs (AMD EPYC).", "r²SCAN single point with independent-particle optics (16 atoms, 256 k-points, 126 bands, k·p interpolation between the k-points, spin-polarised): 33 s on 16 vCPUs (AMD EPYC).", "r²SCAN single point with independent-particle optics (16 atoms, 256 k-points, 1 k-point for the optics, 31 empty bands, spin-polarised): 31 s on 16 vCPUs (AMD EPYC).", "Together these used 29 vCPU-minutes."]}}